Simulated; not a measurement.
{"material": "amorphous SiO₂/largely crystalline HfO₂ with an oxide layer of 75% Ti and 25% Yb", "family": "dipole layers between amorphous silica and largely crystalline hafnia", "design": {"dopant": "Ti", "codopant": "Yb", "share": 25}, "added_cations_1e14_per_cm2": {"Ti": 5.44, "Yb": 1.81}, "method": "Learned potentials made this structure. NEP89 quenched the two films, and PET-MAD relaxed them, and then, with every mass set to 25 u, melted the middle of the stack at 5000 K, held it at 3200 K for 4.5 ps, cooled it to 1400 K in 9 ps and then to 100 K, and relaxed it. r²SCAN in VASP at 420 eV (PAW, Γ point, dipole correction) then relaxed it for up to 12 steps, towards 0.12 eV/Å. Atoms tagged 0 stayed where the potentials put them, and those tagged 2 moved as one body. A threshold shift is the vacuum step of a blank, which is the same stack with a layer of HfO₂, less this stack's. The learned potential is poor for open 4f shells, so it melted Lu in place of Yb, and only the DFT relaxation tells the two apart. There Yb is trivalent, with its 4f electrons held in the core, so their levels are left out of the gap. Our DFT code has no PAW file of Eu, Gd or Yb with 4f in the core, so VASP calculated these cells. The undoped ones are our DFT code's.", "check_against_measurements": "This method missed its check: for six elements, differences between mean shifts were 0.32 V off, where 0.25 was allowed and predicting no change gives 0.44. That supports a large change's direction, and not its size. The other quantities are unchecked. Measured with Ti alone, in other stacks: about +0.25 V for 1 nm of its oxide (Maeng et al., Applied Physics Letters 96, 082905, 2010). No measured shift was compared for Yb.", "limits": "There is no silicon channel, gate metal or fixed charge, and the layer was put at the interface by hand. The potentials have no explicit long-range electrostatics. PET-MAD's energies favour large dipoles more than r²SCAN's do, so it probably exaggerates differences between layers. The slab's free faces can set its gap. The melt's height is fixed by an assumed volume for each oxide, which the added thickness mostly repeats.", "note": "This is one small glass. Its step scatters from glass to glass by 0.6 to 1.2 V, depending on the layer, so only the mean of many is a prediction. A state's shares are of its weight inside VASP's PAW spheres, and another division would give other shares.", "zero_of_the_shifts": "The blank only adds HfO₂ to HfO₂, which should shift nothing, yet its vacuum step lies 0.26 ± 0.05 V from that of the stack with no layer, for an unknown cause. So the zero of these shifts is unsure by about that much, and those from the blank were mostly more negative than the measured ones. This layer's mean shift is negative from the blank and positive from the stack with no layer, so the calculation doesn't show which way it moves a threshold.", "threshold_shift_of_all_cells_V": {"mean": -0.087, "standard_error": 0.07, "cells": 126, "mean_from_the_stack_with_no_layer": 0.182}, "r2SCAN": {"vacuum_step_hafnia_less_silica_eV": -1.235, "slab_gap_eV": 3.329, "highest_filled_state_shares": {"O": 0.92, "Si": 0.0, "Hf": 0.03, "Ti": 0.04, "Yb": 0.0}, "lowest_empty_state_shares": {"O": 0.09, "Si": 0.0, "Hf": 0.06, "Ti": 0.85, "Yb": 0.0}, "threshold_shift_V": -0.661, "largest_force_left_eV_per_angstrom": 0.124, "dopants": {"Ti": {"effective_coordination_number": 4.33, "oxygen_bond_angstrom": 1.879, "share_of_its_oxygens_on_Si": 0.54, "share_of_its_oxygens_on_Hf": 0.46}, "Yb": {"effective_coordination_number": 4.5, "oxygen_bond_angstrom": 2.171, "share_of_its_oxygens_on_Si": 0.6, "share_of_its_oxygens_on_Hf": 0.6}}, "Si_O_Si_bridges": 37, "oxygens_on_one_Si": 22, "O_O_bonds": 0}, "structure_from_the_learned_potentials": {"cell_angstrom": [10.5, 10.5, 29.0], "elements": "O O O O Si Si O Si Si Si Si O O Si O O O O Si O O O Si O O O Si Si O Si Si Si Si O O O O Si O O O Si O Si O O O O Si O O O O O O Si Si O Si O O O O O Si O O O O Si O O Hf O O O O O O O O O O O O O O Hf O Hf O Hf O O Hf O O O O O Hf Hf O Hf O O O O O Hf O Hf Hf Hf O Hf O Hf O Hf O O O O O O Hf Hf Hf O Hf O O O Hf Hf Hf O O O O Hf Hf O O O O Ti O Ti Ti O O O Ti O O Ti Yb O O O O O Ti Yb O", "tags": "11100110101111110100100100100100010101110111101110000011010011101010010111211112112221122211221212112121222222211222121212121112221211212112111211111111111111111111111", "positions_angstrom": [[1.792, 3.002, 10.395], [1.501, 6.622, 13.551], [3.607, 4.034, 18.004], [1.158, 9.436, 7.309], [10.282, 9.322, 8.115], [6.681, 6.873, 12.275], [8.794, 0.436, 17.894], [3.871, 9.848, 6.623], [9.098, 3.722, 13.766], [7.702, 5.45, 6.575], [3.773, 0.224, 9.48], [4.033, 7.288, 10.697], [1.358, 5.374, 11.263], [7.03, 10.063, 14.954], [4.639, 4.739, 15.57], [6.135, 1.983, 11.741], [6.388, 6.367, 6.375], [0.318, 1.138, 11.491], [8.786, 3.986, 8.968], [4.925, 8.612, 6.453], [10.26, 4.462, 9.388], [4.45, 1.598, 8.945], [5.206, 7.167, 7.136], [2.838, 1.482, 12.412], [5.641, 7.363, 8.701], [8.546, 9.056, 5.535], [4.252, 3.476, 16.508], [4.771, 2.083, 7.431], [7.656, 3.997, 5.84], [1.292, 4.468, 9.932], [1.164, 9.407, 5.697], [3.706, 4.853, 8.031], [9.131, 0.048, 5.938], [4.731, 4.978, 9.286], [3.899, 6.18, 7.096], [7.975, 3.338, 10.227], [9.299, 10.493, 7.568], [7.707, 2.192, 11.356], [9.923, 7.833, 15.069], [7.577, 8.817, 14.059], [9.624, 7.906, 7.655], [9.798, 10.444, 11.064], [1.866, 3.918, 13.513], [0.085, 7.826, 16.56], [4.647, 10.0, 10.646], [0.422, 7.996, 5.289], [2.825, 2.8, 16.065], [6.379, 6.034, 10.926], [5.181, 6.401, 9.921], [3.931, 3.467, 7.2], [6.352, 2.299, 7.299], [4.395, 0.877, 6.388], [0.125, 0.099, 5.232], [2.744, 9.601, 5.438], [8.41, 2.746, 12.719], [1.822, 1.575, 11.138], [9.46, 7.758, 6.019], [8.374, 0.747, 10.935], [7.792, 2.586, 6.646], [8.871, 6.288, 5.799], [8.294, 6.96, 12.393], [5.875, 0.22, 14.016], [5.908, 8.295, 12.118], [8.246, 1.367, 5.656], [4.411, 8.631, 11.571], [8.867, 2.793, 7.857], [2.312, 0.5, 10.06], [2.251, 5.004, 8.73], [7.91, 5.144, 8.18], [1.123, 5.228, 12.87], [3.472, 9.816, 8.211], [10.257, 9.598, 9.728], [9.937, 1.252, 16.095], [8.069, 4.473, 14.823], [1.519, 9.576, 23.766], [3.233, 1.057, 18.27], [5.81, 9.564, 20.012], [0.588, 2.54, 19.852], [5.799, 6.121, 20.032], [6.761, 6.077, 23.768], [3.237, 9.578, 20.112], [3.137, 2.724, 20.117], [1.833, 7.825, 21.949], [9.576, 9.58, 23.716], [9.573, 6.085, 23.723], [4.069, 6.678, 17.816], [0.606, 9.764, 19.714], [5.614, 0.828, 23.337], [4.364, 4.335, 21.756], [8.206, 6.081, 22.246], [4.077, 9.116, 17.792], [4.607, 7.866, 19.623], [4.363, 0.828, 21.751], [7.089, 4.33, 21.953], [7.282, 6.109, 18.56], [7.088, 0.829, 21.952], [3.244, 5.958, 20.1], [4.319, 6.088, 23.714], [8.574, 6.237, 20.134], [8.949, 2.748, 17.051], [5.618, 4.329, 23.34], [4.696, 0.759, 19.682], [7.088, 7.83, 21.955], [4.79, 4.349, 19.731], [1.837, 0.828, 21.948], [9.616, 0.829, 21.762], [9.575, 2.579, 23.717], [6.762, 9.58, 23.768], [1.834, 4.332, 21.943], [2.951, 9.577, 22.232], [4.32, 9.58, 23.706], [7.138, 2.515, 18.122], [2.118, 9.791, 18.241], [0.371, 0.827, 23.343], [9.615, 4.332, 21.763], [5.613, 7.829, 23.341], [8.359, 0.473, 15.195], [0.372, 4.328, 23.344], [1.654, 7.821, 18.709], [0.369, 7.826, 23.347], [9.493, 7.976, 17.806], [1.518, 6.074, 23.767], [8.582, 9.516, 20.066], [1.518, 2.581, 23.76], [0.608, 5.936, 19.798], [4.05, 7.888, 15.233], [2.19, 5.916, 18.322], [2.954, 6.079, 22.235], [8.204, 9.579, 22.245], [4.321, 2.58, 23.705], [9.884, 0.86, 19.566], [6.762, 2.579, 23.764], [0.791, 1.072, 17.818], [10.08, 2.947, 14.821], [8.206, 2.579, 22.243], [10.28, 7.843, 19.752], [2.953, 2.581, 22.23], [5.714, 2.544, 19.863], [8.489, 2.599, 19.894], [9.616, 7.826, 21.762], [0.818, 6.355, 16.658], [9.955, 4.302, 19.643], [7.282, 9.637, 18.469], [4.363, 7.828, 21.753], [10.022, 4.895, 13.136], [1.208, 9.028, 16.426], [6.389, 4.384, 18.344], [5.017, 7.937, 16.657], [1.221, 1.03, 14.858], [4.881, 1.248, 12.882], [2.362, 2.324, 14.282], [0.998, 4.105, 17.978], [6.208, 0.752, 18.264], [3.347, 9.049, 12.678], [6.322, 5.264, 15.11], [6.631, 6.464, 16.377], [6.511, 9.378, 16.342], [9.082, 8.194, 13.448], [10.018, 4.559, 16.348], [4.343, 2.357, 14.078], [6.079, 6.069, 13.541], [8.952, 5.053, 18.022], [5.614, 2.647, 16.7], [6.354, 7.868, 18.364], [2.067, 2.54, 18.587], [2.272, 8.356, 14.303], [9.832, 9.404, 12.321]]}, "structure_after_r2SCAN": {"cell_angstrom": [10.5, 10.5, 29.0], "elements": "O O O O Si Si O Si Si Si Si O O Si O O O O Si O O O Si O O O Si Si O Si Si Si Si O O O O Si O O O Si O Si O O O O Si O O O O O O Si Si O Si O O O O O Si O O O O Si O O Hf O O O O O O O O O O O O O O Hf O Hf O Hf O O Hf O O O O O Hf Hf O Hf O O O O O Hf O Hf Hf Hf O Hf O Hf O Hf O O O O O O Hf Hf Hf O Hf O O O Hf Hf Hf O O O O Hf Hf O O O O Ti O Ti Ti O O O Ti O O Ti Yb O O O O O Ti Yb O", "tags": "11100110101111110100100100100100010101110111101110000011010011101010010111211112112221122211221212112121222222211222121212121112221211212112111211111111111111111111111", "positions_angstrom": [[1.85, 2.985, 10.308], [1.778, 6.89, 13.358], [3.98, 4.373, 17.882], [1.158, 9.436, 7.309], [10.282, 9.322, 8.115], [6.927, 6.828, 12.196], [9.374, 0.431, 17.656], [3.871, 9.848, 6.623], [9.348, 3.85, 13.799], [7.702, 5.45, 6.575], [3.884, 0.182, 9.478], [4.178, 7.334, 10.82], [1.395, 5.371, 11.244], [7.465, 10.162, 14.787], [4.682, 5.119, 15.352], [6.277, 2.048, 11.807], [6.388, 6.367, 6.375], [0.477, 1.167, 11.529], [8.786, 3.986, 8.968], [4.925, 8.612, 6.453], [10.267, 4.447, 9.396], [4.45, 1.598, 8.945], [5.206, 7.167, 7.136], [3.013, 1.708, 12.386], [5.641, 7.363, 8.701], [8.546, 9.056, 5.535], [4.503, 3.862, 16.349], [4.771, 2.083, 7.431], [7.656, 3.997, 5.84], [1.303, 4.457, 9.92], [1.164, 9.407, 5.697], [3.706, 4.853, 8.031], [9.131, 0.048, 5.938], [4.717, 5.004, 9.303], [3.899, 6.18, 7.096], [7.998, 3.342, 10.225], [9.299, 10.493, 7.568], [7.848, 2.266, 11.428], [10.249, 7.956, 14.99], [7.922, 8.814, 13.986], [9.624, 7.906, 7.655], [9.945, 10.493, 11.087], [2.188, 4.166, 13.534], [0.415, 8.025, 16.467], [4.926, 9.948, 10.481], [0.422, 7.996, 5.289], [3.104, 3.044, 16.064], [6.493, 6.016, 10.864], [5.234, 6.404, 9.944], [3.931, 3.467, 7.2], [6.352, 2.299, 7.299], [4.395, 0.877, 6.388], [0.125, 0.099, 5.232], [2.744, 9.601, 5.438], [8.628, 2.968, 12.687], [1.97, 1.619, 11.146], [9.46, 7.758, 6.019], [8.523, 0.808, 11.066], [7.792, 2.586, 6.646], [8.871, 6.288, 5.799], [8.54, 6.962, 12.2], [6.281, 0.287, 13.873], [6.183, 8.279, 12.094], [8.246, 1.367, 5.656], [4.715, 8.709, 11.56], [8.867, 2.793, 7.857], [2.494, 0.426, 10.218], [2.251, 5.004, 8.73], [7.91, 5.144, 8.18], [1.377, 5.412, 12.87], [3.472, 9.816, 8.211], [10.307, 9.657, 9.719], [10.331, 1.318, 15.984], [8.372, 4.541, 14.919], [1.955, 9.928, 23.589], [3.689, 1.35, 18.117], [6.209, 9.963, 19.781], [0.98, 2.815, 19.703], [6.229, 6.517, 19.888], [7.198, 6.43, 23.591], [3.655, 9.913, 19.944], [3.563, 3.034, 19.957], [2.27, 8.178, 21.772], [10.013, 9.933, 23.539], [10.009, 6.437, 23.546], [4.461, 6.972, 17.714], [1.011, 10.056, 19.58], [6.05, 1.18, 23.16], [4.8, 4.688, 21.579], [8.642, 6.434, 22.069], [4.45, 9.397, 17.624], [5.036, 8.231, 19.458], [4.8, 1.181, 21.574], [7.525, 4.682, 21.776], [7.725, 6.488, 18.423], [7.524, 1.182, 21.775], [3.654, 6.303, 19.955], [4.756, 6.44, 23.537], [9.01, 6.574, 19.973], [9.417, 2.846, 17.013], [6.054, 4.682, 23.163], [5.142, 1.163, 19.511], [7.524, 8.182, 21.778], [5.191, 4.763, 19.577], [2.273, 1.18, 21.772], [10.052, 1.182, 21.585], [10.012, 2.932, 23.54], [7.199, 9.932, 23.591], [2.27, 4.684, 21.766], [3.388, 9.93, 22.055], [4.757, 9.933, 23.528], [7.578, 3.006, 18.006], [2.538, 10.088, 18.118], [0.807, 1.18, 23.166], [10.051, 4.684, 21.586], [6.049, 8.181, 23.164], [8.79, 0.579, 14.978], [0.808, 4.681, 23.167], [2.045, 8.127, 18.555], [0.805, 8.179, 23.17], [9.824, 8.097, 17.718], [1.954, 6.427, 23.59], [8.948, 9.908, 19.908], [1.954, 2.934, 23.583], [1.01, 6.233, 19.637], [4.264, 8.168, 15.135], [2.565, 6.229, 18.194], [3.39, 6.432, 22.058], [8.64, 9.932, 22.068], [4.757, 2.933, 23.528], [10.291, 1.122, 19.376], [7.198, 2.932, 23.587], [1.249, 1.338, 17.698], [10.412, 3.013, 14.727], [8.642, 2.932, 22.066], [10.698, 8.131, 19.613], [3.389, 2.933, 22.053], [6.123, 2.94, 19.67], [8.888, 2.916, 19.736], [10.052, 8.179, 21.585], [1.216, 6.59, 16.55], [10.383, 4.573, 19.492], [7.659, 9.997, 18.255], [4.799, 8.18, 21.576], [10.301, 5.121, 13.354], [1.452, 9.304, 16.335], [6.77, 4.799, 18.256], [5.357, 8.168, 16.491], [1.62, 1.093, 14.793], [5.055, 1.182, 12.88], [2.645, 2.491, 14.245], [1.383, 4.402, 17.873], [6.713, 1.215, 18.036], [3.803, 9.412, 12.698], [6.541, 5.278, 15.148], [6.876, 6.655, 16.246], [6.89, 9.632, 16.213], [9.388, 8.106, 13.335], [10.436, 4.705, 16.231], [4.556, 2.262, 14.168], [6.459, 5.991, 13.49], [9.278, 5.198, 17.881], [6.063, 3.346, 16.384], [6.762, 8.211, 18.202], [2.468, 2.82, 18.42], [2.494, 8.652, 14.202], [10.093, 9.404, 12.295]]}, "run_times": ["melt and quench of 2 cells with the learned potential PET-MAD, 64 runs (167 atoms): 2,597 to 5,814 s each on 4 vCPUs (AMD EPYC, Intel Xeon).", "r²SCAN relaxation in VASP, 128 runs (167 atoms): 1,083 to 16,173 s each on 16 vCPUs (AMD EPYC, Intel Xeon).", "HSE06 single point in VASP, 4 runs (167 atoms): 1,856 to 2,210 s each on 16 vCPUs (AMD EPYC, Intel Xeon)."]}